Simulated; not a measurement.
{"formula": "CsDyZnTe3", "space_group": "Cmcm", "property": "the band gap in LAK, TASK, mTASK or HLE17, semilocal stand-ins for a hybrid", "method": {"name": "a meta-GGA made for gaps, starting from the crystal as relaxed in r²SCAN+rVV10", "program": "VASP 6.6.1", "settings": {"functional": "HLE17"}, "run_in": "HLE17", "in_general": "Each meta-GGA is self-consistent on the ground state's structure and magnetic order, without spin–orbit coupling. Against measured gaps, our mean signed errors for s–p semiconductors and for insulators over 4.5 eV were: TASK +0.1 and −0.5 eV, mTASK +0.4 and +0.5, LAK −0.2 and −2.4, HLE17 −0.3 and −1.7, and r²SCAN −0.6 and −2.5. All were low for oxides with empty d shells, and TASK averaged −0.7 in oxides and fluorides. VASP gives the levels, and our own scripts find the band edges. Any check in GPAW calls Libxc through a wrapper of our own for LAK and HLE17, and makes some of its PAW files afresh.", "caveats": ["HLE17's authors scaled its exchange and correlation empirically, partly to match semiconductors' measured band gaps, and this crystal may have been among those used.", "Our PAW files hold the 4f electrons of Dy in the core, as those of a trivalent ion, so its 4f moments and levels are left out unless a method treats that shell by name."]}, "structure": {"cell": {"a": 4.376, "b": 16.74, "c": 11.604}, "sites": [["Cs", "4c", 0, 0.2556, 0.25], ["Dy", "4a", 0, 0, 0], ["Zn", "4c", 0, 0.5402, 0.25], ["Te", "4c", 0, 0.9419, 0.25], ["Te", "8f", 0, 0.377, 0.557]], "relaxed_in": "r²SCAN+rVV10", "starting_structure": "a measured one from the Crystallography Open Database"}, "values": {"band_gap_in_HLE17_in_eV": 1.91, "excess_of_the_least_direct_gap_over_the_band_gap_in_HLE17_in_eV": 0}, "notes_on_the_results": {"notes": ["Band gap in HLE17, by VASP, on the structure that r²SCAN+rVV10 gave: 1.91 eV, direct, at Γ.", "Band gap in r²SCAN+rVV10 itself, by our DFT code in the ground state: 1.69 eV, direct, at Γ."]}, "run_times": {"this_calculation": ["VASP, HLE17 ground state and band-edge search (12 atoms, 24 k-points): 5.5 min on 16 vCPUs (Intel Xeon)."]}}